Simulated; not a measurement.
{"formula": "PdGa5", "space_group": "I4/mcm", "property": "Seebeck coefficient against doping and temperature", "of": {"carriers": "holes"}, "method": {"name": "Boltzmann equation at a constant relaxation time, on r²SCAN's bands with spin–orbit coupling", "program": "The DFT code and BoltzTraP2 26.3.1", "known_error": "In our tests on six undoped semimetals at 300 K, it had the wrong sign in four, and missed the measured coefficients by 9 to 177 μV/K. In later tests with the DFT code on ScAs and WSi₂, whose bands overlap by over 1 eV, it had the right signs, and missed their small coefficients by up to 7 μV/K. Our only test on a doped crystal whose bands overlap by over 0.1 eV in r²SCAN was Cu₃SbSe₄, which is really a semiconductor, and there it missed measured coefficients by up to 340 μV/K."}, "notes": ["Each mass is that of one parabolic band with as many holes and the same conductivity or Seebeck coefficient. Those are of the holes alone, and count the undoped crystal's own among them.", "The values without an axis are for grains of all orientations side by side.", "While one sign of carrier conducts, the coefficient depends on how the relaxation time changes with energy, and not on its length. The second set of values has scattering in proportion to the density of states, which in doped crystals missed measurements by more, nearly always falling short, and sometimes had the wrong sign. Among undoped semimetals it had the measured sign in CoSi, NbP, NbAs, TaAs and ScAs, but on r²SCAN's bands not in Fe₂VAl.", "Doping only moves the Fermi level in the static crystal's bands, which is crude at 10²¹ per cm³. Phonon drag and polarons are left out, and whether the crystal can be so doped or so heated isn't calculated."], "caution": "Some of these results are doubtful; see the notes after them.", "values": {"seebeck_coefficient_microvolt_per_K": null}, "structure": {"cell": {"a": 6.434, "c": 9.916}, "sites": [["Pd", "4a", 0, 0, 0.25], ["Ga", "4c", 0, 0, 0], ["Ga", "16l", 0.1453, 0.6453, 0.1395]], "relaxed_in": "r²SCAN", "starting_structure": "a measured one from the Crystallography Open Database"}, "ground_state": {"method": "r²SCAN", "program": "dft", "energy_above_hull_meV_per_atom": 12, "magnetic_order": "none"}, "notes_on_the_results": {"notes": ["The interpolation misses further points by about 27 meV, which is more than our check allows. So the figures are only a guide, and aren't counted as this crystal's values.", "The undoped crystal's own electrons and holes change the coefficient by 10 μV/K or more up to 10²¹ per cm³ at 300 K, up to 10²¹ at 600 K and up to 10²¹ at 900 K, and the second set's often at heavier doping and lower temperature too. Those values, of which some even have their sign reversed, hang on the overlap, and on giving electrons and holes the same relaxation time.", "The bands have an overlap of 1.04 eV, against an overlap of 0.75 eV without spin–orbit coupling. A narrow gap or an overlap can change much with the method, and these results with it.", "Within 0.3 eV of their top, the valence bands have maxima at a point near k = (0.65, 0.01, 0) (4 valleys), at a point near k = (0.22, 0.13, 0.01) (4 valleys, 0.27 eV lower) and at a point near k = (0.29, 0.01, 0) (4 valleys, 0.28 eV lower). Here k is in the reciprocal axes of the conventional cell. Valleys with a barrier of under 15 meV between them count as one.", "BoltzTraP2 interpolated the bands from 675 k-points that symmetry leaves distinct, and misses further points in and around the overlap by about 27 meV.", "If the real crystal has a gap, even HSE06 may leave it too narrow or closed, since the structure was relaxed without one, which can move the bonds that set it.", "The undoped values hang on the overlap, and the coefficient above all on the assumption that electrons and holes have the same relaxation time.", "No doping that was calculated gives the coefficient the carriers' own sign, so they have no power factor."]}, "run_times": {"this_property": ["r²SCAN+SOC single point with band energies, 6 runs (12 atoms, 245 k-points): from 20 s (bands at 27 k-points) to 63 s (bands at 131 k-points) on 16 vCPUs (AMD EPYC), summing to 4.8 min.", "BoltzTraP2, band interpolation and Boltzmann transport (12 atoms, 12 bands, 675 irreducible k-points): 16 s on 4 vCPUs (Intel Xeon).", "BoltzTraP2, band interpolation and search for valleys (12 atoms, 12 bands, 675 irreducible k-points): 13 s on 4 vCPUs (Intel Xeon).", "Together these used 79 vCPU-minutes."]}}